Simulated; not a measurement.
{"formula": "RuIr5Ga6", "space_group": "Immm", "property": "plasma frequency and Fermi velocity", "method": {"name": "r²SCAN", "program": "The DFT code and BoltzTraP2 26.3.1", "known_error": "In our tests on 28 metals, its plasma frequencies missed the measured ones by 13% in the median and were mostly too high, most of all in the magnets Fe and FeSn, at 1.7 and 2.6 times the measured."}, "notes": ["BoltzTraP2 interpolated the bands from 1455 irreducible k-points. The sums over the Fermi surface are at 300 K, without spin–orbit coupling. The plasma frequency is Drude's, unscreened. All electrons are taken to have one mean free path λ, which isn't calculated. Correlations that make electrons heavier are left out."], "values": {"plasma_frequency_eV": 5.29, "rms_fermi_velocity_1e5_m_per_s": 10.1, "resistivity_times_mean_free_path_1e-16_ohm_m2": 19.0, "lowest_plasma_frequency_eV": 5.15, "highest_plasma_frequency_eV": 5.39, "resistivity_times_mean_free_path_along_best_axis_1e-16_ohm_m2": 18.3, "resistivity_times_mean_free_path_along_worst_axis_1e-16_ohm_m2": 20.0}, "structure": {"cell": {"a": 4.265, "b": 6.036, "c": 12.8}, "sites": [["Ru", "2a", 0, 0, 0], ["Ir", "2d", 0.5, 0, 0.5], ["Ir", "4i", 0, 0, 0.3335], ["Ir", "4j", 0.5, 0, 0.1693], ["Ga", "4h", 0, 0.2546, 0.5], ["Ga", "8l", 0, 0.2476, 0.1648]], "relaxed_in": "r²SCAN", "starting_structure": "a calculated one from the Alexandria database"}, "ground_state": {"method": "r²SCAN", "program": "dft", "energy_above_hull_meV_per_atom": 0, "magnetic_order": "none"}, "notes_on_the_results": {"notes": ["The plasma frequency is 5.39 eV along a, 5.33 along b and 5.15 along c, with a root mean square of 5.29. On their own k-mesh, these sums have 0.14 states per eV and atom at the Fermi level.", "The resistivity times λ is 18.3 × 10⁻¹⁶ Ω m² along a, 18.7 along b and 20.0 along c, with a harmonic mean of 19.0."]}, "run_times": {"this_property": ["r²SCAN single point with band energies, 8 runs (12 atoms, 243 k-points): from 7 s (bands at 93 k-points) to 36 s (bands at 728 k-points) on 16 vCPUs (Intel Xeon), summing to 3.3 min.", "BoltzTraP2, band interpolation and Boltzmann transport, 4 runs (12 atoms, 6 bands): from 11 s (93 irreducible k-points) to 17 s (1,455 irreducible k-points) on 4 vCPUs (Intel Xeon), summing to 51 s.", "Together these used 57 vCPU-minutes."]}}